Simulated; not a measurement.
{"formula": "RhPt5Cu2", "space_group": "Pbam", "property": "Bader charges", "method": {"name": "r²SCAN, with Bader's analysis of the density", "program": "our DFT code", "known_error": "In our tests on over 100 crystals, our DFT code's and VASP's mean charges of an element differed by 0.01 e in the median, and by about 0.3 e at most, in perchlorates, where our DFT code's match a calculation with all the electrons."}, "notes": ["A Bader charge is not an oxidation state: in a salt it's usually smaller, and in an alloy it also counts how the atoms share the space.", "Our own script averages the atoms' charges, and gives any maximum of the density on a bond between two like atoms of a non-metal or metalloid to those atoms.", "Electrons between the atoms, as in an electride, count as an atom's unless the density has a maximum there.", "The values leave out spin–orbit coupling."], "values": {"mean_charges_e": {"Rh": 0.12, "Pt": -0.22, "Cu": 0.48}, "mean_basin_volumes_Å3": {"Rh": 13.9, "Pt": 16.0, "Cu": 9.9}}, "structure": {"cell": {"a": 5.441, "b": 10.884, "c": 3.846}, "sites": [["Rh", "2a", 0, 0, 0], ["Pt", "2c", 0, 0.5, 0], ["Pt", "4g", 0.0008, 0.2477, 0], ["Pt", "4h", 0.2475, 0.8777, 0.5], ["Cu", "4h", 0.2493, 0.6254, 0.5]], "relaxed_in": "r²SCAN", "starting_structure": "a calculated one from the Alexandria database"}, "ground_state": {"method": "r²SCAN", "program": "our DFT code", "energy_above_hull_meV_per_atom": 17, "magnetic_order": "none"}, "run_times": {"this_property": ["Our DFT code, r²SCAN single point with Bader charges (16 atoms, 420 k-points): 40 s on 16 vCPUs (Intel Xeon)."]}}